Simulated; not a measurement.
{"formula": "Sr3Mg7In4", "space_group": "C2/m", "property": "Bader charges", "method": {"name": "r²SCAN, with Bader's analysis of the density", "program": "our DFT code", "known_error": "In our tests on over 100 crystals, our DFT code's and VASP's mean charges of an element differed by 0.01 e in the median, and by about 0.3 e at most, in perchlorates, where our DFT code's match a calculation with all the electrons."}, "notes": ["Sites are numbered by element in the order of the structure's list, and are given only where an element's atoms differ by 0.05 e or more.", "A Bader charge is not an oxidation state: in a salt it's usually smaller, and in an alloy it also counts how the atoms share the space.", "Our own script averages the atoms' charges, and gives any maximum of the density on a bond between two like atoms of a non-metal or metalloid to those atoms.", "Electrons between the atoms, as in an electride, count as an atom's unless the density has a maximum there."], "structure": {"cell": {"a": 17.992, "b": 4.879, "c": 10.969, "beta": 125.91}, "sites": [["Sr", "2a", 0, 0, 0], ["Sr", "4i", 0.3012, 0, 0.2966], ["Mg", "2c", 0, 0, 0.5], ["Mg", "4i", 0.1539, 0, 0.4208], ["Mg", "4i", 0.3259, 0, 0.9834], ["Mg", "4i", 0.4949, 0, 0.6966], ["In", "4i", 0.1193, 0, 0.8343], ["In", "4i", 0.3409, 0, 0.7248]], "relaxed_in": "r²SCAN", "starting_structure": "a calculated one from the Alexandria database"}, "values": {"mean_charges_e": {"Sr": 1.31, "Mg": 1.01, "In": -2.74}, "charges_of_unlike_sites_e": {"Sr1": 1.36, "Sr2": 1.28, "Mg1": 0.61, "Mg2": 1.02, "Mg3": 1.22, "Mg4": 0.98, "In1": -2.83, "In2": -2.65}, "mean_basin_volumes_Å3": {"Sr": 22.1, "Mg": 14.0, "In": 56.3}}, "ground_state": {"method": "r²SCAN", "program": "our DFT code", "energy_above_hull_meV_per_atom": 7, "magnetic_order": "none"}, "run_times": {"this_property": ["Our DFT code, r²SCAN single point with Bader charges (14 atoms, 240 k-points): 21 s on 16 vCPUs (AMD EPYC)."]}}